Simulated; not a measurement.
{"material": "LuOs2", "space_group": "P6_3/mmc (194)", "method": "Plane-wave PAW DFT in our DFT code, on a perfect, fully ordered crystal, which may really be disordered, or stable only at another pressure or temperature. The main method, r²SCAN, relaxed it at 0 K within its space group, and searched its primitive cell for a lower electronic or magnetic state. Its Fermi surface is in r²SCAN, PBEsol, LAK (the meta-GGA of Lebeda, Aschebrock and Kümmel), HSE06 and r²SCAN with spin–orbit coupling, all from that structure and any moments, with no further search. Spin–orbit coupling is left out unless it's named. The interpolated bands were cut into sheets at a row of energies, for a thermal mean at 295 K, and Chambers's formula was summed over the electrons' semiclassical orbits on them, without magnetic breakdown. Except in any section on phonons, the scattering isn't calculated. Every state is assumed to have either the same mean free path λ or the same relaxation time, whose size then cancels from the weak-field Hall coefficient. In r²SCAN, PBEsol, LAK, HSE06 and r²SCAN with spin–orbit coupling the sheets are the program's coarser ones, since the run with the usual ones failed. The Hall tensors for assumed scattering in r²SCAN, PBEsol, LAK, HSE06 and r²SCAN with spin–orbit coupling, at 295 K, and any bands' parts of them, come instead from further runs, in which our own code summed the weak-field limit of Chambers's formula over the sheets' triangles, with no orbits. Those sheets were cut at the usual accuracy.", "definitions": "The Hall tensor R is that of E = (R B) × J, and is negative for electrons. Its mean is a third of its trace. The Hall density is 1/|eR|, from that mean, and counts the carriers only for a single round pocket. ρλ is the resistivity times an equal path, and its mean is that of the mean conductivity. The Hall mobility is the size of the mean R over the mean resistivity, so in an anisotropic metal it mixes directions. It's left out where the anisotropy is extreme, or puts it above the mobility for every choice of axes. The ballistic conductance is per area of the named plane. x lies along a, y in the plane of a and b, and z at right angles to both.", "tests": "Our tests, as shares of a Hall tensor's largest component (or of 0.5e-10 m³/C, if that is more), for assumed scattering: in the main method, finer meshes and sheets moved about 4,000 metals' tensors at 0 K by a median 0.3%, about one in 100 by over 10%, and the worst by 56%. Our own sum over the triangles stands in for the orbits where the usual sheets failed, where ρλ differs over tenfold between directions, or where the tensors at 0 and 295 K lie very far apart. In PBEsol, VASP with BoltzTraP2 repeated 131 cells of up to 8 atoms within a median 2.5% for equal paths and 5% for equal times, though a tenth were over about 20% off, and the worst 73%. The finer settings moved the mean transverse magnetoresistance at 100 T nm by a median 0.3% of itself and up to 20%, where it's over 0.001%. HSE06's k-mesh is twice as coarse as the others', and neither it nor the phonons' meshes were tested.", "lab_check": "Our Hall coefficients missed their lab check, which was fixed beforehand for equal paths. In 15 nonmagnetic compounds at room temperature, two of them silicides and none an aluminide, the main method's differed from the measured ones by a median 59%, with one sign wrong, and 5 of 14 elements' signs were wrong too. For equal times the compounds' differed by 57%, with no sign wrong. With the phonons' own scattering they differed by 39%, with no sign wrong, in the 14 that gave a value. Most of the measurements are of films or were read off figures, and three doubtful ones were left out. Other studies of three of our worst misses, which we looked for only afterwards, differ from those used by up to tenfold and lie nearer to ours, so these figures may overstate our errors up to twofold.", "series": ["Crystals in P6_3/mmc with 2+6 Os and 4 X in the primitive cell: Hall coefficients"], "doubts": ["Some of these results are doubtful; see the notes after them."], "with_the_phonons'_scattering": "Its phonons weren't calculated, so its stability is unchecked too.", "Hall_coefficient_at_295_K_for_assumed_scattering_1e-10_m3_C": {"r²SCAN": {"equal_mean_free_paths": {"field along a": 1.21, "field along c": 1.69, "mean": 1.37}, "equal_relaxation_times": {"field along a": 1.24, "field along c": -1.39, "mean": 0.364}}, "PBEsol": {"equal_mean_free_paths": {"field along a": 1.21, "field along c": 1.94, "mean": 1.45}, "equal_relaxation_times": {"field along a": 1.1, "field along c": -1.69, "mean": 0.173}}, "LAK": {"equal_mean_free_paths": {"field along a": 0.829, "field along c": 3.4, "mean": 1.69}, "equal_relaxation_times": {"field along a": 0.828, "field along c": 0.575, "mean": 0.744}}, "HSE06": {"equal_mean_free_paths": {"field along a": 1.1, "field along c": -1.39, "mean": 0.271}, "equal_relaxation_times": {"field along a": 1.18, "field along c": -0.72, "mean": 0.543}}, "r²SCAN with spin–orbit coupling": {"equal_mean_free_paths": {"field along a": 0.0, "field along c": -0.912, "mean": -0.304}, "equal_relaxation_times": {"field along a": 0.031, "field along c": -2.42, "mean": -0.785}}}, "its_mean_for_equal_paths": {"sign": "The methods disagree on its sign.", "range_across_methods_1e-10_m3_C": 1.99, "as_percent_of_their_mean_size": 200.0}, "from_that_mean": {"r²SCAN": {"sign": "as of holes", "Hall_density_1e22_per_cm3": 4.55, "Hall_density_per_atom": 0.787, "Hall_mobility_for_each_nm_of_path_cm2_V_s": 1.3}, "PBEsol": {"sign": "as of holes", "Hall_density_1e22_per_cm3": 4.3, "Hall_density_per_atom": 0.743, "Hall_mobility_for_each_nm_of_path_cm2_V_s": 1.41}, "LAK": {"sign": "as of holes", "Hall_density_1e22_per_cm3": 3.7, "Hall_density_per_atom": 0.639, "Hall_mobility_for_each_nm_of_path_cm2_V_s": 1.56}, "HSE06": {"sign": "as of holes", "Hall_density_1e22_per_cm3": 23.0, "Hall_density_per_atom": 3.97, "Hall_mobility_for_each_nm_of_path_cm2_V_s": 0.239}, "r²SCAN with spin–orbit coupling": {"sign": "as of electrons", "Hall_density_1e22_per_cm3": 20.5, "Hall_density_per_atom": 3.55, "Hall_mobility_for_each_nm_of_path_cm2_V_s": 0.236}}, "by_band_in_r²SCAN_for_equal_paths": {"about": "The bands near the Fermi level, upwards in energy, but for those with next to no part. Two that a screw axis sticks together on a face of the zone count as one.", "bands": [{"percent_of_the_conductivity": 0.0, "part_of_the_mean_Hall_coefficient_1e-10_m3_C": 0.009}, {"percent_of_the_conductivity": 1.3, "part_of_the_mean_Hall_coefficient_1e-10_m3_C": 0.516}, {"percent_of_the_conductivity": 3.8, "part_of_the_mean_Hall_coefficient_1e-10_m3_C": 1.01}, {"percent_of_the_conductivity": 42.2, "part_of_the_mean_Hall_coefficient_1e-10_m3_C": 1.05}, {"percent_of_the_conductivity": 52.7, "part_of_the_mean_Hall_coefficient_1e-10_m3_C": -1.22}]}, "magnetoresistance": {"about": "The rise of the resistivity in a field, in % and to no finer than 0.001, for equal paths. It depends only on the field times the path. A mean is over fields and currents along x, y and z. These values have no lab check.", "transverse_mean": {"r²SCAN": {"100 T nm": 1.8, "1000 T nm": 46.0}, "PBEsol": {"100 T nm": 1.8, "1000 T nm": 47.0}, "LAK": {"100 T nm": 1.7, "1000 T nm": 45.0}, "HSE06": {"100 T nm": 1.4, "1000 T nm": 41.0}, "r²SCAN with spin–orbit coupling": {"100 T nm": 1.5, "1000 T nm": 47.0}}, "longitudinal_mean": {"r²SCAN": {"100 T nm": 0.71, "1000 T nm": 15.0}, "PBEsol": {"100 T nm": 0.74, "1000 T nm": 16.0}, "LAK": {"100 T nm": 0.65, "1000 T nm": 14.0}, "HSE06": {"100 T nm": 0.64, "1000 T nm": 14.0}, "r²SCAN with spin–orbit coupling": {"100 T nm": 0.58, "1000 T nm": 16.0}}, "in_r²SCAN_at_100_T_nm": {"field along x": {"current along x": 0.96, "current along y": 2.1, "current along z": 1.3}, "field along y": {"current along x": 2.1, "current along y": 0.99, "current along z": 1.3}, "field along z": {"current along x": 1.9, "current along y": 1.9, "current along z": 0.19}}}, "Fermi_surface": {"r²SCAN": {"rho_lambda_1e-16_ohm_m2": {"along a": 15.8, "along c": 6.37, "mean": 10.6}, "mean_speed_1e5_m_s": 3.5, "ballistic_conductance_1e15_S_m2": {"(0001)": 0.926, "(10-10)": 0.513, "(11-20)": 0.523, "(10-11)": 0.682}}, "PBEsol": {"rho_lambda_1e-16_ohm_m2": {"along a": 15.2, "along c": 6.3, "mean": 10.3}, "mean_speed_1e5_m_s": 3.35, "ballistic_conductance_1e15_S_m2": {"(0001)": 0.938, "(10-10)": 0.532, "(11-20)": 0.543, "(10-11)": 0.699}}, "LAK": {"rho_lambda_1e-16_ohm_m2": {"along a": 16.1, "along c": 6.53, "mean": 10.8}, "mean_speed_1e5_m_s": 3.49, "ballistic_conductance_1e15_S_m2": {"(0001)": 0.898, "(10-10)": 0.498, "(11-20)": 0.508, "(10-11)": 0.668}}, "HSE06": {"rho_lambda_1e-16_ohm_m2": {"along a": 16.8, "along c": 6.89, "mean": 11.4}, "mean_speed_1e5_m_s": 3.72, "ballistic_conductance_1e15_S_m2": {"(0001)": 0.863, "(10-10)": 0.483, "(11-20)": 0.495, "(10-11)": 0.631}}, "r²SCAN with spin–orbit coupling": {"rho_lambda_1e-16_ohm_m2": {"along a": 19.2, "along c": 7.76, "mean": 12.9}, "mean_speed_1e5_m_s": 2.84, "ballistic_conductance_1e15_S_m2": {"(0001)": 0.751, "(10-10)": 0.422, "(11-20)": 0.427, "(10-11)": 0.561}}}, "at_0_K": {"Hall_coefficient_1e-10_m3_C": {"r²SCAN": {"equal_mean_free_paths": {"field along a": 1.71, "field along c": 2.7, "mean": 2.04}, "equal_relaxation_times": {"field along a": 1.27, "field along c": -2.28, "mean": 0.086}}}, "largest_change_of_a_component_with_finer_meshes_and_sheets_in_r²SCAN": {"equal_mean_free_paths": {"1e-10_m3_C": 0.006, "percent_of_the_largest_component": 0.2}, "equal_relaxation_times": {"1e-10_m3_C": 0.006, "percent_of_the_largest_component": 0.2}}}, "copper_calculated_likewise": {"Hall_coefficient_at_295_K_1e-10_m3_C": {"with_the_phonons'_scattering": {"r²SCAN": -0.399, "PBEsol": -0.389, "RPBE": -0.477}, "equal_mean_free_paths": {"r²SCAN": -0.357, "PBEsol": -0.358, "LAK": -0.35, "HSE06": -0.375}, "equal_relaxation_times": {"r²SCAN": -0.452, "PBEsol": -0.453, "LAK": -0.444, "HSE06": -0.472}}, "transverse_magnetoresistance_at_100_T_nm_percent": {"r²SCAN": 0.027, "PBEsol": 0.027, "LAK": 0.027, "HSE06": 0.028}}, "structure_in_r²SCAN": {"conventional_cell": {"lengths_A": [5.2427, 5.2427, 8.7117], "angles_deg": [90.0, 90.0, 120.0]}, "primitive_vectors_A": [[5.2427, 0.0, 0.0], [-2.6214, 4.5403, 0.0], [0.0, 0.0, 8.7117]], "fractional_sites": [["Lu", 0.3333, 0.6667, 0.0659], ["Lu", 0.6667, 0.3333, 0.5659], ["Lu", 0.6667, 0.3333, 0.9341], ["Lu", 0.3333, 0.6667, 0.4341], ["Os", 0.0, 0.0, 0.0], ["Os", 0.0, 0.0, 0.5], ["Os", 0.8273, 0.6547, 0.25], ["Os", 0.3453, 0.1727, 0.25], ["Os", 0.8273, 0.1727, 0.25], ["Os", 0.1727, 0.3453, 0.75], ["Os", 0.6547, 0.8273, 0.75], ["Os", 0.1727, 0.8273, 0.75]]}, "notes_on_the_results": {"doubts": ["In HSE06 the program warned of a possible lower state, with a gap or unpaired spins, though true metals can get that warning too. None was searched for.", "For a field along at least one axis, the Hall coefficient's sign depends on the scattering.", "In r²SCAN its ρλ differs 2.5-fold between directions, so a polycrystal's Hall coefficient can lie far from this mean."]}, "run_times": ["r²SCAN relaxation of the crystal, with a search for lower electronic states, in our DFT code (12 atoms): 411 s on 32 vCPUs (Intel Xeon).", "r²SCAN Fermi sheets at 295 K, with their orbits in a magnetic field, in our DFT code, in which at least one calculation stopped for want of memory: 206 s on 16 vCPUs (AMD EPYC).", "r²SCAN Fermi sheets at 295 K, with their orbits in a magnetic field, in our DFT code (12 atoms): 198 s on 16 vCPUs (Intel Xeon).", "r²SCAN Fermi sheets at 0 K, with their orbits in a magnetic field, in our DFT code, 2 runs (12 atoms): 39 to 120 s each on 16 vCPUs (AMD EPYC, Intel Xeon).", "PBEsol Fermi sheets at 295 K, with their orbits in a magnetic field, in our DFT code, in which at least one calculation stopped for want of memory: 187 s on 16 vCPUs (Intel Xeon).", "PBEsol Fermi sheets at 295 K, with their orbits in a magnetic field, in our DFT code (12 atoms): 108 s on 16 vCPUs (Intel Xeon).", "LAK Fermi sheets at 295 K, with their orbits in a magnetic field, in our DFT code, in which at least one calculation stopped for want of memory: 146 s on 16 vCPUs (AMD EPYC).", "LAK Fermi sheets at 295 K, with their orbits in a magnetic field, in our DFT code (12 atoms): 102 s on 16 vCPUs (Intel Xeon).", "HSE06 Fermi sheets at 295 K, with their orbits in a magnetic field, in our DFT code, in which at least one calculation stopped for want of memory: 146 s on 16 vCPUs (AMD EPYC).", "HSE06 Fermi sheets at 295 K, with their orbits in a magnetic field, in our DFT code (12 atoms): 75 s on 16 vCPUs (Intel Xeon).", "r²SCAN with spin–orbit coupling Fermi sheets at 295 K, with their orbits in a magnetic field, in our DFT code, in which at least one calculation stopped for want of memory: 424 s on 16 vCPUs (Intel Xeon).", "r²SCAN with spin–orbit coupling Fermi sheets at 295 K, with their orbits in a magnetic field, in our DFT code (12 atoms): 295 s on 16 vCPUs (Intel Xeon).", "r²SCAN Fermi sheets at 295 K, for the sum over their triangles, in our DFT code (12 atoms): 355 s on 16 vCPUs (AMD EPYC).", "PBEsol Fermi sheets at 295 K, for the sum over their triangles, in our DFT code (12 atoms): 272 s on 16 vCPUs (AMD EPYC).", "LAK Fermi sheets at 295 K, for the sum over their triangles, in our DFT code (12 atoms): 995 s on 16 vCPUs (Intel Xeon).", "HSE06 Fermi sheets at 295 K, for the sum over their triangles, in our DFT code (12 atoms): 504 s on 16 vCPUs (AMD EPYC).", "r²SCAN with spin–orbit coupling Fermi sheets at 295 K, for the sum over their triangles, in our DFT code (12 atoms): 955 s on 16 vCPUs (Intel Xeon)."]}